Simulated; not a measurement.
{"material": "amorphous Hf₆₀Nb₂₆Zr₈Ge₆ oxide", "family": "optical oxide films and glasses", "design": {"base": "Hf", "second": "Zr", "second_percent": 8, "third": "Ge", "third_percent": 6, "fourth": "Nb", "fourth_percent": 26}, "nominal_atomic_percent": {"Ge": 1.92, "Hf": 19.17, "Nb": 8.31, "O": 68.05, "Zr": 2.56}, "method": "One cell of this glass, which learned potentials quenched from the melt and DFT then relaxed. One cell's values scatter about the glass's. Springs kept the hot anions from pairing. So fast a quench leaves more disorder than a real glass has, and the composition may really crystallise or unmix. VASP then calculated the cells in r²SCAN+rVV10 at one k-point, without spin. A cell counts as relaxed if no force is over 0.15 eV/Å. A learned potential proposes how the ions follow a strain or a field, and directions in which it slides are pinned. That can leave one cell's modulus a fifth too high. The moduli are Voigt's averages, an upper bound. Neighbours are counted within 1.32 times the cation's usual distance to its three nearest anions, and their means are over the cations. The mean bond length averages each kind of bond's median. The formation energy is from the elements' crystals and molecules, whose runs had their own cutoff and k-meshes, with no correction. The electrons' responses are plain r²SCAN's. The spectrum is of independent electrons on a finer mesh, with the empty bands raised by HSE06's shift. Tauc's line is fitted where α is 30,000 to 200,000 per cm, and no gap is given where it ends well below the cells' lowest transitions. The index is at 633 nm, from ε∞ in a finite field, with that spectrum's dispersion.", "check_against_measurements": {"summary": "Against measurements on dense films and bulk glasses of oxides and oxynitrides, this method's mean error, and its root-mean-square error in a change, were: density 1% low and 5% (45 cases); Young's modulus 18% low and 21% (29 cases); index 1% high and 3% (34 cases); dielectric constant κ 3% low and 37% (76 cases); Tauc gap 13% low and 23% (31 cases, and 1 with no value). Over amorphous materials of all sorts, they were 1% high and 2% for 50 bond lengths, and 1% high and 13% for 53 coordination numbers. No formation energy or thermal conductivity was compared.", "properties": {"density": {"bar": "met", "least_change_taken_as_resolved": "12%"}, "Young's modulus": {"bar": "missed, with an error in a change of 21% (23% among films), against a bar of 11% and 64% for predicting no change", "least_change_taken_as_resolved": "26%"}, "refractive index": {"bar": "missed, with an error in a change of 4.1% among films, against a bar of 3.5% and 19% for predicting no change", "least_change_taken_as_resolved": "7%"}, "dielectric constant κ": {"bar": "missed, with an error in a change of 37% (45% among films), against a bar of 15% and 90% for predicting no change", "least_change_taken_as_resolved": "57%"}, "Tauc gap": {"bar": "missed, with an error in a change of 23%, against a bar of 9% and 39% for predicting no change", "least_change_taken_as_resolved": "26%"}, "mean bond length": {"bar": "missed, with an error in a change of 2.7% among films, against a bar of 2% and 22% for predicting no change", "least_change_taken_as_resolved": "4%"}, "mean coordination number": {"bar": "missed, with an error in a change of 13% (15% among films), against a bar of 10% and 69% for predicting no change", "least_change_taken_as_resolved": "17%"}}}, "atoms_in_the_cell": {"Ge": 2, "Hf": 19, "Nb": 8, "O": 68, "Zr": 3}, "density_g_per_cm3": 7.407, "youngs_modulus_gpa": 126.239, "mean_coordination": 6.344, "mean_bond_length_angstrom": 2.076, "formation_energy_ev_per_atom": -3.358, "static_dielectric_constant": 19.177, "refractive_index": 2.117, "tauc_gap_ev": 4.27, "bulk_modulus_gpa": 105.514, "shear_modulus_gpa": 48.531, "electronic_dielectric_constant": 4.318, "hse06_gap_between_levels_at_gamma_ev": 4.424, "failures": [], "structure_from_the_learned_potential": {"cubic_cell_side_angstrom": 10.824, "positions_angstrom": {"Ge": [[2.347, 0.446, 1.902], [9.402, 10.239, 10.449]], "Hf": [[9.515, 8.642, 7.816], [9.011, 3.117, 10.641], [9.787, 0.725, 2.306], [4.386, 10.439, 10.512], [3.757, 8.551, 7.976], [8.095, 2.994, 7.066], [0.803, 5.627, 10.35], [9.061, 4.437, 3.1], [3.761, 5.403, 9.097], [9.734, 0.062, 5.414], [3.817, 6.742, 5.274], [6.494, 5.161, 0.79], [2.698, 3.691, 1.539], [8.542, 5.723, 8.01], [6.538, 8.285, 9.589], [1.499, 8.725, 0.188], [9.068, 7.295, 1.307], [4.047, 10.104, 5.15], [1.39, 2.676, 4.459]], "Nb": [[4.508, 3.117, 6.337], [5.594, 2.112, 1.115], [6.513, 4.988, 4.754], [1.311, 5.83, 3.496], [1.259, 9.111, 3.917], [1.248, 10.477, 7.731], [5.884, 8.088, 2.381], [0.324, 3.062, 8.109]], "O": [[4.701, 3.766, 1.543], [4.904, 7.231, 9.071], [9.434, 2.266, 8.583], [9.224, 1.043, 0.197], [0.033, 3.711, 10.197], [9.432, 2.716, 2.001], [0.082, 4.248, 4.055], [0.655, 2.596, 6.363], [6.978, 4.719, 2.823], [8.291, 5.86, 4.599], [2.599, 8.492, 5.093], [3.092, 10.349, 7.003], [5.217, 6.568, 1.628], [0.849, 8.431, 7.572], [0.465, 7.357, 4.73], [1.314, 4.843, 8.307], [5.397, 4.909, 10.022], [8.292, 1.244, 6.13], [10.189, 9.477, 3.808], [0.087, 9.67, 9.719], [3.153, 2.13, 5.472], [8.1, 3.347, 4.766], [8.358, 0.392, 3.643], [9.68, 6.924, 6.562], [7.379, 7.033, 0.167], [10.753, 1.304, 4.006], [1.226, 5.192, 1.6], [10.106, 10.594, 7.501], [10.797, 7.341, 0.381], [3.566, 1.366, 0.866], [6.113, 2.455, 7.066], [5.684, 6.659, 4.258], [8.027, 4.249, 9.233], [5.271, 9.709, 8.851], [4.759, 8.449, 6.221], [10.244, 6.502, 8.901], [2.269, 7.073, 10.06], [0.93, 10.484, 5.758], [5.582, 3.228, 4.542], [2.999, 6.565, 3.43], [7.092, 3.121, 0.646], [8.797, 5.099, 0.99], [4.878, 9.113, 3.484], [9.169, 9.44, 1.165], [1.408, 8.237, 2.326], [5.733, 9.164, 0.634], [7.672, 7.537, 8.109], [6.039, 1.166, 2.576], [3.025, 6.734, 7.381], [5.566, 0.429, 5.354], [3.765, 3.775, 7.899], [8.255, 9.57, 9.327], [0.727, 10.668, 1.453], [2.536, 4.129, 3.494], [9.8, 4.309, 7.158], [2.649, 9.725, 9.405], [7.214, 4.89, 6.676], [5.726, 1.067, 10.403], [7.743, 7.951, 2.868], [2.65, 4.49, 10.501], [4.741, 5.028, 5.886], [1.282, 1.357, 8.563], [1.937, 5.542, 5.48], [2.592, 10.662, 3.595], [1.732, 2.092, 2.363], [8.748, 9.135, 5.945], [10.005, 6.404, 2.872], [3.08, 9.75, 1.102]], "Zr": [[9.212, 7.601, 4.615], [0.883, 6.395, 6.978], [6.901, 1.559, 4.486]]}}, "structure_relaxed_by_dft": {"cubic_cell_side_angstrom": 10.814, "positions_angstrom": {"Ge": [[2.342, 0.453, 1.896], [9.394, 10.233, 10.438]], "Hf": [[9.506, 8.627, 7.813], [9.022, 3.107, 10.646], [9.774, 0.696, 2.309], [4.401, 10.433, 10.513], [3.762, 8.543, 7.966], [8.067, 2.974, 7.135], [0.795, 5.626, 10.342], [9.053, 4.428, 3.088], [3.742, 5.402, 9.076], [9.733, 0.068, 5.421], [3.821, 6.731, 5.266], [6.474, 5.159, 0.774], [2.693, 3.683, 1.53], [8.53, 5.722, 8.008], [6.526, 8.274, 9.587], [1.499, 8.717, 0.195], [9.058, 7.281, 1.308], [4.039, 10.115, 5.147], [1.379, 2.677, 4.446]], "Nb": [[4.5, 3.102, 6.321], [5.595, 2.132, 1.107], [6.514, 4.979, 4.744], [1.306, 5.838, 3.48], [1.26, 9.116, 3.939], [1.255, 10.468, 7.756], [5.872, 8.065, 2.401], [0.327, 3.07, 8.103]], "O": [[4.698, 3.779, 1.535], [4.912, 7.208, 9.049], [9.436, 2.241, 8.615], [9.2, 1.039, 0.211], [0.054, 3.701, 10.196], [9.425, 2.702, 2.002], [0.076, 4.249, 4.044], [0.64, 2.573, 6.354], [6.974, 4.745, 2.793], [8.285, 5.855, 4.584], [2.603, 8.476, 5.094], [3.082, 10.335, 7.001], [5.193, 6.574, 1.598], [0.837, 8.415, 7.568], [0.467, 7.351, 4.744], [1.312, 4.851, 8.303], [5.375, 4.873, 9.998], [8.304, 1.273, 6.132], [10.173, 9.462, 3.797], [0.092, 9.658, 9.71], [3.139, 2.121, 5.444], [8.076, 3.351, 4.717], [8.352, 0.371, 3.663], [9.661, 6.897, 6.556], [7.378, 7.011, 0.153], [10.751, 1.282, 4.001], [1.216, 5.186, 1.594], [10.111, 10.591, 7.509], [10.788, 7.344, 0.383], [3.564, 1.387, 0.871], [6.097, 2.458, 7.088], [5.678, 6.659, 4.226], [8.017, 4.226, 9.22], [5.259, 9.694, 8.847], [4.753, 8.447, 6.206], [10.223, 6.506, 8.898], [2.273, 7.064, 10.05], [0.929, 10.439, 5.746], [5.567, 3.238, 4.535], [3.001, 6.565, 3.416], [7.101, 3.129, 0.643], [8.821, 5.095, 0.984], [4.868, 9.115, 3.488], [9.157, 9.428, 1.166], [1.413, 8.236, 2.336], [5.734, 9.149, 0.638], [7.66, 7.529, 8.099], [6.046, 1.186, 2.574], [3.025, 6.726, 7.367], [5.543, 0.474, 5.37], [3.731, 3.769, 7.861], [8.249, 9.552, 9.317], [0.723, 10.659, 1.432], [2.531, 4.126, 3.479], [9.789, 4.279, 7.177], [2.635, 9.707, 9.394], [7.228, 4.871, 6.662], [5.728, 1.076, 10.388], [7.737, 7.939, 2.862], [2.647, 4.493, 10.487], [4.762, 5.033, 5.892], [1.293, 1.366, 8.566], [1.945, 5.53, 5.466], [2.591, 10.662, 3.594], [1.705, 2.093, 2.356], [8.756, 9.128, 5.952], [10.008, 6.413, 2.871], [3.083, 9.751, 1.099]], "Zr": [[9.201, 7.598, 4.613], [0.885, 6.4, 6.956], [6.908, 1.562, 4.482]]}}, "run_times": ["melt and quench on the learned potential PET-MAD-S 1.6 (with VASP's single points, to correct its pressure), 6 runs (97 to 101 atoms): 7,097 to 10,020 s each on 4 vCPUs (AMD EPYC).", "r²SCAN+rVV10 relaxation in VASP, 6 runs (97 to 101 atoms): 613 to 4,834 s each on 16 vCPUs (AMD EPYC).", "r²SCAN response to a field in VASP, 4 runs (97 to 100 atoms): 2,394 to 2,616 s each on 16 vCPUs (AMD EPYC).", "r²SCAN+rVV10 force constants in VASP, 4 runs (97 to 100 atoms): 1,279 to 1,652 s each on 16 vCPUs (AMD EPYC, Intel Xeon).", "r²SCAN+rVV10 elastic constants in VASP, 6 runs (97 to 101 atoms): 1,692 to 5,293 s each on 16 vCPUs (AMD EPYC, Intel Xeon).", "HSE06 levels in VASP, 4 runs (97 to 100 atoms): 280 to 407 s each on 16 vCPUs (AMD EPYC).", "r²SCAN optical spectrum in VASP, 4 runs (97 to 100 atoms): 691 to 1,100 s each on 16 vCPUs (AMD EPYC)."]}